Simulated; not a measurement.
{"title": "F₂ breaking the Si–Ge dimer bond of (*Ge)₂(*GeF)SiF, on Si(100)-(2×1), with one F on each dimer atom", "sort": "cleavage of a dimer bond", "process": "chemical etching, by neutral molecules or atoms in a vacuum, with no ions, light or solvent", "equation": "(*Ge)₂(*GeF)SiF + F₂(g) → (*Ge)₂SiF₂ + *GeF₂", "notation": "A star marks an atom that is bound to the rest of the solid, a dot a dangling bond, and (g) one molecule or atom in the gas.", "surface": "Si(100)-(2×1), with one F on each dimer atom. Ge took the place of three of the Si atoms that bind the reacting atom to the solid.", "molecules": ["F₂, fluorine"], "series": [{"series": "A molecule breaks one of a surface atom's bonds (the proton's relay: none; the surface: Si(100)-(2×1), with one F on each dimer atom; the site: 1; the bond: to *GeF (a dimer bond); the atom's end groups: F; the atom's bonds to the solid: 3; the atom's replaced neighbours: 3 Ge)", "what_changes": "the etchant", "here": "F₂"}, {"series": "A molecule breaks one of a surface atom's bonds (the etchant: F₂; the proton's relay: none; the surface: Si(100)-(2×1), with one F on each dimer atom; the site: 1; the atom's end groups: F; the atom's bonds to the solid: 3; the atom's replaced neighbours: 3 Ge; the kind of bond: one to the solid)", "what_changes": "the bond", "here": "to *GeF (a dimer bond)"}, {"series": "A molecule breaks one of a surface atom's bonds (the etchant: F₂; the proton's relay: none; the surface: Si(100)-(2×1), with one F on each dimer atom; the site: 1; the atom's end groups: F; the atom's bonds to the solid: 3; the kind of bond: one to the solid)", "what_changes": "the atom's replaced neighbours, and where an atom has unlike bonds the one that breaks", "here": "3 Ge, bond to *GeF (a dimer bond)"}, {"series": "A molecule breaks one of a surface atom's bonds (the etchant: F₂; the proton's relay: none; the surface: Si(100)-(2×1), with one F on each dimer atom; the site: 1; the atom's end groups at first: F; the atom's replaced neighbours: 3 Ge; the kind of bond: one to the solid; the earlier steps' gas: F₂)", "what_changes": "the number of earlier steps on that atom, and where an atom has unlike bonds the one that breaks", "here": "0, (*Ge)₂(*GeF)SiF, bond to *GeF (a dimer bond)"}, {"series": "A molecule breaks one of a surface atom's bonds (the etchant: X₂; the proton's relay: none; the surface: Si(100)-(2×1), with one X on each dimer atom; the site: 1; the bond: to *GeX (a dimer bond); the atom's end groups: X; the atom's bonds to the solid: 3; the atom's replaced neighbours: 3 Ge)", "what_changes": "the halogen X", "here": "F"}], "method": {"slab": "The slab was cut from the bulk crystal, with 7 atomic layers and an H-capped back. The lowest 2 layers and their H are held. For this record DFT relaxed all but the 32 held atoms of the slab's 80 (Ge₃Si₅₃H₁₆F₈), in a periodic cell of 10.87 by 10.87 Å at 90° (1.18 nm²) that is 22.5 Å high.", "dft": "Plane-wave PAW DFT, with a cutoff of 570 eV (around which the plane waves fade out), a 2×2 mesh of k-points shifted from Γ by 0.5 and 0.5 of a step, Gaussian smearing of 0.01 eV and a dipole correction. Each gas is one molecule in a box, at the same cutoff. Structures were converged on r²SCAN+rVV10's own forces, to 0.03 eV/Å unless a doubt says otherwise, by our optimiser, in which a learned potential only chooses the next point. Each energy is then a single point with a search for lower electronic states, magnetic ones included. The values in HSE06-D3(BJ), rev-vdW-DF2, RPBE and ωB97M-V are such single points on r²SCAN+rVV10's structures, and not those methods' own minima or saddles. RPBE has no dispersion term, so can put a state that dispersion binds, as it does a large adsorbed molecule, far too high.", "search": "Paths were searched with the potential PET-MAD (PET-MAD-S 1.6, learned from r²SCAN without spin), with D3(BJ) added. From 1 choice of reacting atoms it relaxed 80 poses with the bonds half made, tried to climb from 9 of them to saddles, and drove the bonds from 26 other starts, and found 0 paths. A path, or another reaction altogether, may exist. Beside those counts, a second search from 26 new starts, with another learned potential, offered DFT no further path. Paths that begin after some other reaction were refused. Products with no other broken bond were also sought from every side of the bond. A further try sought open lines along which to lead the etchant to the bond, but none looked promising in PET-MAD, so DFT followed none.", "zero_point_terms": "They are harmonic, from the vibrations of 12 atoms at and around the reacting bonds, with all the others held.", "warnings": "The optimiser's points go through the program's interface for dynamics, which can warn of a trajectory's energy whenever the search jumps to an unrelated structure. A real change of electronic state at a given structure shows against its single point, and is then listed as a doubt."}, "known_errors": ["Where 17 saddles from the same search were set against experiments, mostly for small molecules on silicon and metals, r²SCAN+rVV10's energy from the gas was off by 0.38 eV on average (70% of their mean size), and too low in 16. Against seven measured activation energies of eliminations from silanes, halodisilanes and germanes in the gas, r²SCAN+rVV10 with zero-point terms was off by 0.18 eV on average (8%), and missed our mark on the changes between like reactions (0.28 eV off, or about 100% of their mean size). On those molecules ωB97M-V (7%) and CCSD(T) (5%) met our marks. The highest step of one atom's removal didn't predict the measured activation energies of eight whole etches of Si and SiO₂, and missed our mark. Three of those, all by halogens or their atoms, had a stage for which no path to a stable product was found, and the other five were off by 0.8 eV on average (about 80%).", "In a random 44 steps with a whole barrier, a harder search from another seed moved that by a mean 0.04 eV (3%), and lowered no highest saddle by over 0.05 eV, but in two it found only a barrier 0.3 or 0.5 eV (5 or 48%) higher. Of eight with a partial or stray path, it lowered one by 1.05 eV (75% of those barriers' mean). Of 11 with no barrier, it gave a saddle in one. ", "Energies are electronic ones, extrapolated to no smearing, with no zero-point, thermal or entropy terms and no spin–orbit coupling. They hold for this slab and coverage, and the slab's size wasn't varied for this case."], "doubts": ["In this step both of the molecule's halves form new bonds. A step in which one atom is taken and the rest escapes as a radical wasn't searched, and may be easier."], "reacting_bonds": {"mechanism_searched": "The reacting Si atom gains F, and the Ge atom from which it parts gains F.", "where_the_product's_search_began": "directly", "bonds_to_form": ["Si49–F81", "Ge52–F82"], "bonds_to_break": ["F81–F82", "Si49–Ge52"]}, "outcome": "No path for this step was found, so the barrier is unknown. The search ended thus: “The search with the potential found no path.” The product is the lowest that a separate search with the potential found, relaxed by DFT.", "values": [{"quantity": "barrier", "definition": "No path was found.", "eV": null}, {"quantity": "reaction energy", "definition": "The energy of the surface after the step less that of the reactants apart. It's negative where the step releases energy.", "eV": {"r²SCAN+rVV10": -7.68, "HSE06-D3(BJ)": -7.37, "rev-vdW-DF2": -7.17, "RPBE": -6.45, "ωB97M-V": -7.75}, "agreement": "The slab's 4 methods with dispersion agree on the sign, and span 0.58 eV, or 8% of r²SCAN+rVV10's value. RPBE, without dispersion, has the same sign as r²SCAN+rVV10.", "zero_point_term_to_add_eV": {"r²SCAN+rVV10": 0.07}}], "states": {"about": "All of these are r²SCAN+rVV10's, unless a key names another method. An atom's number is its place in the cell, and a bonded neighbour is any atom within about 1.3 times the sum of the covalent radii, which at a saddle can be a mere contact. Energies count from the surface before the step, with any arriving gas far away. Bader's charges are left out where their basins were doubtful, and on a slab with covalent bonds between like atoms, where their signs can mislead. Löwdin's are on another scale, and are too positive by the electrons that their orbitals miss, as their mean shows. A slab's gap and edges are those of the whole thin slab at its k-points, surface states and underside included, so they aren't the material's own. Those points omit Γ, so they can overstate even the slab's gap, and serve only to compare states. Where a molecule has no bound empty level, its LUMO is a state of its box. The dipole is the whole cell's, and is positive where its positive end is on top.", "in_order": [{"state": "the surface before the step", "is": "a minimum", "lengths_Å": {"Si49–Ge52": 2.46}, "bonded_neighbours_Å": {"Si49": "F73 1.60, Ge41 2.38, Ge48 2.38, Ge52 2.46", "Ge52": "F76 1.75, Si43 2.40, Si44 2.40, Si49 2.46"}, "loewdin_charges_e": {"Si49": 0.78, "Ge52": 0.53, "mean of all atoms": 0.04}, "gap_eV": {"r²SCAN+rVV10": 1.44, "HSE06-D3(BJ)": 1.88}, "band_edges_from_the_vacuum_eV": {"r²SCAN+rVV10": {"highest_filled": -6.8, "lowest_empty": -5.36}, "HSE06-D3(BJ)": {"highest_filled": -7.17, "lowest_empty": -5.29}}, "dipole_e_Å": -1.08}, {"state": "the arriving gas", "is": "a molecule of F₂", "lengths_Å": {"F81–F82": 1.4}, "bonded_neighbours_Å": {"F81": "F82 1.40", "F82": "F81 1.40"}, "loewdin_charges_e": {"F81": 0.02, "F82": 0.02, "mean of all atoms": 0.02}, "homo_lumo_gap_eV": {"r²SCAN+rVV10": 4.73, "HSE06-D3(BJ)": 7.19}}, {"state": "the surface after the step", "is": "a minimum", "energy_eV": -7.68, "lengths_Å": {"Si49–F81": 1.58, "Ge52–F82": 1.72, "F81–F82": 2.63, "Si49–Ge52": 4.16}, "bonded_neighbours_Å": {"Si49": "F81 1.58, F73 1.60, Ge48 2.37, Ge41 2.37", "Ge52": "F82 1.72, F76 1.76, Si44 2.39, Si43 2.39", "F81": "Si49 1.58", "F82": "Ge52 1.72"}, "loewdin_charges_e": {"Si49": 1.3, "Ge52": 1.04, "F81": -0.44, "F82": -0.45, "mean of all atoms": 0.04}, "gap_eV": {"r²SCAN+rVV10": 1.44, "HSE06-D3(BJ)": 1.89}, "band_edges_from_the_vacuum_eV": {"r²SCAN+rVV10": {"highest_filled": -6.83, "lowest_empty": -5.39}, "HSE06-D3(BJ)": {"highest_filled": -7.21, "lowest_empty": -5.32}}, "dipole_e_Å": -1.12}]}, "structures": {"about": "Positions in Å of the reacting groups and the atoms that hold them, with the vacuum along +z. The minima and saddles are r²SCAN+rVV10's. The slab is periodic in its plane, so two bonded atoms may be printed a cell apart.", "the surface before the step": "Ge41 4.13 6.76 13.77; Si43 4.00 1.37 13.73; Si44 6.78 4.15 13.73; Ge48 1.39 4.02 13.77; Si49 3.20 4.95 15.00; Ge52 4.94 3.21 14.94; F73 2.82 5.34 16.50; F76 5.40 2.75 16.56", "the surface after the step": "Ge41 4.15 6.80 13.75; Si43 3.96 1.32 13.71; Si44 6.83 4.19 13.71; Ge48 1.36 4.01 13.75; Si49 2.61 5.54 15.05; Ge52 5.55 2.60 14.96; F73 1.56 6.60 15.61; F76 6.78 1.37 15.30; F81 3.28 4.87 16.31; F82 5.13 3.03 16.57"}, "run_times": ["r²SCAN+rVV10 relaxation, with the learned potential PET-MAD choosing the steps, 7 runs (80 to 82 atoms): 29 to 191 s each on 16 vCPUs (AMD EPYC, Intel Xeon).", "r²SCAN+rVV10 single point, with a search for lower electronic states, 10 runs (80 to 82 atoms): 52 to 182 s each on 16 vCPUs (AMD EPYC, Intel Xeon).", "search for the step's paths with the learned potential PET-MAD and D3(BJ), 2 runs (82 atoms): 594 to 3,819 s each on 16 vCPUs (AMD EPYC).", "starts for a second search with the learned potential PET-MAD and D3(BJ), 2 runs (82 atoms): 231 to 385 s each on 8 vCPUs (AMD EPYC).", "searches for saddles and their ends with a learned potential, and not DFT, 2 runs (82 atoms): 115 to 163 s each on one shared H100.", "search for the lowest product with the learned potential PET-MAD and D3(BJ) (82 atoms): 285 s on 16 vCPUs (AMD EPYC).", "r²SCAN+rVV10 relaxation of a molecule in the DFT code, with the learned potential PET-MAD choosing the steps (2 atoms): 16 s on 8 vCPUs (AMD EPYC).", "r²SCAN+rVV10 single point of a molecule in the DFT code, with a search for lower electronic states (2 atoms): 18 s on 8 vCPUs (AMD EPYC).", "rev-vdW-DF2 single point of a molecule in the DFT code, with a search for lower electronic states (2 atoms): 8 s on 8 vCPUs (AMD EPYC).", "RPBE single point of a molecule in the DFT code, with a search for lower electronic states (2 atoms): 5 s on 8 vCPUs (AMD EPYC).", "HSE06-D3(BJ) single point of a molecule in the DFT code, with a search for lower electronic states (2 atoms): 14 s on 8 vCPUs (AMD EPYC).", "ωB97M-V single point of a molecule in the DFT code, with a search for lower electronic states (2 atoms): 33 s on 8 vCPUs (AMD EPYC).", "rev-vdW-DF2 single point, with a search for lower electronic states, 3 runs (80 to 82 atoms): 48 to 92 s each on 16 vCPUs (Intel Xeon).", "RPBE single point, with a search for lower electronic states, 3 runs (80 to 82 atoms): 28 to 41 s each on 16 vCPUs (AMD EPYC).", "HSE06-D3(BJ) single point, with a search for lower electronic states, 3 runs (80 to 82 atoms): 15 to 26 s each on one H200.", "ωB97M-V single point, with a search for lower electronic states, 2 runs (80 to 82 atoms): 32 to 38 s each on one H200.", "r²SCAN+rVV10 force constants by finite differences in the DFT code, 6 runs (80 to 82 atoms): 738 to 1,014 s each on 16 vCPUs (AMD EPYC 9755).", "r²SCAN+rVV10 force constants by finite differences in the DFT code (2 atoms): 20 s on 8 vCPUs (AMD EPYC).", "r²SCAN+rVV10 search for saddles and their ends in the DFT code, with the learned potential PET-MAD choosing the steps (82 atoms): 2,199 s on 16 vCPUs (Intel Xeon).", "rev-vdW-DF2 single points on 3 structures in the DFT code, with a search for lower electronic states (82 atoms): 177 s on 16 vCPUs (AMD EPYC).", "RPBE single points on 3 structures in the DFT code, with a search for lower electronic states (82 atoms): 186 s on 16 vCPUs (Intel Xeon).", "HSE06-D3(BJ) single points on 3 structures in the DFT code, with a search for lower electronic states (82 atoms): 43 s on one H200.", "search for open lines to the bond with the learned potential PET-MAD and D3(BJ) (82 atoms): 303 s on 16 vCPUs (Intel Xeon).", "search for an intact product with the learned potential PET-MAD and D3(BJ) (82 atoms): 235 s on 16 vCPUs (AMD EPYC)."]}